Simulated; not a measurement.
{"formula": "Ac4N2Te2Se", "space_group": "C2/m", "property": "relaxed structure and formation energy", "method": {"name": "r²SCAN+rVV10", "program": "dft", "known_error": "On compounds with a large volume per atom in our tests, it missed measured formation enthalpies by 0.06 eV per atom and volumes by 1.7% on average."}, "notes": ["A learned potential took the relaxation's first steps, and DFT finished it. No distortion of lower symmetry was looked for, except any that an order of spins or orbitals brings, so the crystal may be unstable against one.", "The values with spin–orbit coupling rest on a further run, with no atom moved. All the others leave it out.", "The hull is built from a list of measured and predicted phases of these elements, in the same method. Most of those were relaxed by a learned potential and then loosely by DFT, which in a few left the potential's cell as it was.", "A label such as Ac1 counts that element's sites, in the structure's order.", "Our list of phases has no other structure of this formula, so none was compared.", "Actinium has no stable isotope, so this crystal is radioactive.", "Without spin–orbit coupling, a narrow gap in r²SCAN+rVV10 of a compound of Sb, Te, Hg or Tl can be too wide as well as too narrow."], "values": {"formation_energy_eV_per_atom": -1.928, "energy_above_hull_meV_per_atom": 4, "cohesive_energy_eV_per_atom": 5.56, "band_gap_eV": 1.16, "gap_is_direct": false, "least_direct_gap_eV": 1.18, "density_g_per_cm3": 7.8, "volume_Å3_per_atom": 30.04, "magnetic_order": "none", "formation_energy_with_spin_orbit_eV_per_atom": -1.919, "band_gap_with_spin_orbit_eV": 1.06, "least_direct_gap_with_spin_orbit_eV": 1.08, "dimensions_of_bonding": 3, "is_polar": false, "nearest_neighbours_Å": {"Ac–N": 2.32, "Ac–Se": 3.11, "Ac–Te": 3.47}, "neighbours": {"Ac1": "3 N (1 at 2.50 and 2 at 2.56 Å), 1 Se at 3.32 Å and 3 Te (2 at 3.63 and 1 at 3.71 Å)", "Ac2": "1 N at 2.32 Å, 2 Se at 3.11 Å, 4 Te (2 at 3.47 and 2 at 3.69 Å) and 2 Ac at 3.89 and 3.96 Å", "N": "4 Ac (1 at 2.32, 1 at 2.50 and 2 at 2.56 Å)", "Te": "7 Ac at 3.47 to 3.71 Å", "Se": "6 Ac (4 at 3.11 and 2 at 3.32 Å)"}, "shortest_distances_of_other_pairs_Å": {"Ac–Ac": 3.86}, "lowest_mixture_of_other_formulas": [{"formula": "Ac4N2Te3", "space_group": "Pnma", "share_of_atoms": 0.667, "formation_energy_eV_per_atom": -1.861, "structure_is_by_analogy": true}, {"formula": "Ac4N2Se3", "space_group": "C2/c", "share_of_atoms": 0.333, "formation_energy_eV_per_atom": -2.075, "structure_is_by_analogy": true}], "energy_above_that_mixture_meV_per_atom": 4}, "structure": {"cell": {"a": 16.642, "b": 4.323, "c": 8.002, "beta": 110.07}, "sites": [["Ac", "4i", 0.2122, 0, 0.1584], ["Ac", "4i", 0.4607, 0, 0.241], ["N", "4i", 0.3266, 0, 0.022], ["Te", "4i", 0.1301, 0, 0.5347], ["Se", "2a", 0, 0, 0]], "relaxed_in": "r²SCAN+rVV10", "before_relaxation": {"source": "a calculated one from the Alexandria database", "space_group": "C2/m", "cell": {"a": 16.789, "b": 4.343, "c": 8.084, "beta": 110.37}, "sites": [["Ac", "4i", 0.2129, 0, 0.1565], ["Ac", "4i", 0.4601, 0, 0.2398], ["N", "4i", 0.3258, 0, 0.0222], ["Te", "4i", 0.1288, 0, 0.5355], ["Se", "2a", 0, 0, 0]]}}, "notes_on_the_results": {"notes": ["Through its 3 N, 3 Te and 1 Se, Ac1 shares a face with 1 Ac, edges with 11 Ac, and corners with 7 Ac. Through its 1 N, 4 Te and 2 Se, Ac2 shares faces with 4 Ac, edges with 8 Ac, and corners with 8 Ac.", "The formation energy is relative to fcc Ac, N₂ molecules, trigonal Te and trigonal Se.", "The relaxed crystal is itself among the listed phases, one from Alexandria.", "No moments survive from a start with parallel spins.", "The band gap is indirect, from Γ to the zone-boundary point k = (1, 0, 0). The least direct gap lies at Γ. Here k is in the reciprocal axes of the conventional cell."]}, "run_times": {"relaxation_and_ground_state": ["The learned potential PET-MAD, first guess at the structure, which DFT may not use (9 atoms): 9 s on 4 vCPUs (AMD EPYC).", "r²SCAN+rVV10 single point, 2 runs (9 atoms): 32 s (24 k-points) and 44 s (36 k-points, spin-polarised) on 4 vCPUs.", "r²SCAN+rVV10 single point (9 atoms, 160 k-points): 14 s on 16 vCPUs (Intel Xeon).", "r²SCAN+rVV10 relaxation (9 atoms, 36 k-points, 7 steps): 59 s on 16 vCPUs (Intel Xeon).", "r²SCAN+rVV10 single point with band energies (9 atoms, 36 k-points, bands at 85 k-points): 19 s on 16 vCPUs (Intel Xeon).", "r²SCAN+rVV10 single point with band energies (9 atoms, 36 k-points, bands at 10 k-points): 37 s on 4 vCPUs (Intel Xeon).", "r²SCAN+rVV10+SOC single point with band energies (9 atoms, 24 k-points, bands at 10 k-points): 39 s on 16 vCPUs (Intel Xeon).", "Together these used 43 vCPU-minutes."]}}